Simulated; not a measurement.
{"formula": "Al2SnO4", "space_group": "Ama2", "property": "dielectric response", "method": {"name": "r²SCAN perturbation theory, at 0 K", "program": "dft", "known_error": "In our tests against measurements, in r²SCAN, electronic permittivities of main-group and closed-shell compounds were typically 4% too high (65 crystals), and static ones under 20 were 4% off (85, mostly measured at room temperature)."}, "notes": ["The indices and the reflectance, at normal incidence, hold well below the gap and above the vibrations, and the polarisability is by Clausius and Mossotti's relation. A single permittivity is a mean over directions, and the single index and the reflectance follow from the mean electronic permittivity. The principal indices are listed lowest first, and the birefringence is their spread.", "Tensors have x along a and y in the plane of a and b, and a Born tensor is that of the atom at its site's listed position, with a row for each direction of the field. An element's sites are numbered in the structure's order.", "The listed frequencies are harmonic, at Γ and transverse, with each degenerate set given once. Stability away from Γ wasn't calculated.", "The static permittivity is for a cell that keeps its shape, so it leaves out any part from a piezoelectric strain.", "The values leave out spin–orbit coupling.", "The remaining notes are on the crystal's structure and ground state.", "The gap in r²SCAN is typically 20 to 30% too narrow, by our tests."], "values": {"static_permittivity": 10.7, "electronic_permittivity": 3.46, "ionic_permittivity": 7.23, "refractive_index": 1.86, "principal_refractive_indices": [1.804, 1.876, 1.901], "birefringence": 0.097, "reflectance_below_the_gap": 0.091, "electronic_polarisability_Å3_per_formula_unit": 10.6, "static_permittivity_tensor": [[14.7, 0, 0], [0, 7.77, 0], [0, 0, 9.58]], "electronic_permittivity_tensor": [[3.52, 0, 0], [0, 3.26, 0], [0, 0, 3.61]], "born_charges_e": [{"site": "Al", "mean": 2.73, "tensor": [[2.61, -0.07, -0.24], [-0.17, 2.75, 0.14], [0.17, -0.15, 2.84]]}, {"site": "Sn", "mean": 2.81, "tensor": [[3.13, 0, 0], [0, 2.53, 0.16], [0, 0.09, 2.78]]}, {"site": "O1", "mean": -2.1, "tensor": [[-1.99, -0.37, 0], [-0.59, -2.24, 0], [0, 0, -2.05]]}, {"site": "O2", "mean": -2.05, "tensor": [[-2.21, 0, 0], [0, -1.69, 0.52], [0, 0.68, -2.27]]}, {"site": "O3", "mean": -2.06, "tensor": [[-2.08, 0.92, 0.14], [0.7, -2.05, -0.01], [0.26, -0.25, -2.07]]}], "infrared_active_frequencies_cm-1": [72, 81, 107, 130, 147, 185, 189, 240, 298, 304, 309, 357, 366, 376, 415, 431, 445, 463, 519, 544, 578, 627, 630, 683, 758, 767, 783, 793, 926, 934], "permittivity_that_each_adds": [0.72, 0.56, 0.5, 2.17, 0.1, 0.55, 0.1, 0.0, 0.02, 0.16, 0.0, 0.33, 0.03, 0.06, 0.07, 0.2, 0.1, 0.36, 0.02, 0.13, 0.0, 0.23, 0.22, 0.06, 0.01, 0.16, 0.14, 0.12, 0.0, 0.09], "other_optical_frequencies_cm-1": [133, 143, 223, 291, 346, 484, 624, 774, 820], "highest_polar_longitudinal_frequency_cm-1": 994}, "structure": {"cell": {"a": 8.311, "b": 9.404, "c": 5.036}, "sites": [["Al", "8c", 0.0533, 0.1704, 0], ["Sn", "4b", 0.25, 0.051, 0.4803], ["O", "4a", 0, 0, 0.0947], ["O", "4b", 0.25, 0.1839, 0.1405], ["O", "8c", 0.0666, 0.1977, 0.6534]], "relaxed_in": "r²SCAN", "starting_structure": "a calculated one, made by putting other elements into a structure from the Materials Project or the Crystallography Open Database and relaxing it with the learned potential PET-OMat"}, "ground_state": {"method": "r²SCAN", "program": "dft", "energy_above_hull_meV_per_atom": 82, "magnetic_order": "none"}, "notes_on_the_results": {"notes": ["Of the 7.23 that the ions add to the mean permittivity, 2.17 comes from the vibration at 130 cm⁻¹ (kinetic energy 62% O, 25% Sn and 13% Al) and 0.72 from that at 72 cm⁻¹ (45% O, 36% Al and 19% Sn). The polar vibrations' mean frequency, weighted by what each adds and taken over inverse squares, is 130 cm⁻¹.", "The lowest optical vibration's kinetic energy is 45% O, 36% Al and 19% Sn, and the highest one's 80% O and 20% Al."]}, "run_times": {"this_property": ["r²SCAN DFPT Γ-point phonons, permittivity and Born charges with their ground state (14 atoms, 48 k-points, further k-points of its own for the field's response): 66 s on 4 vCPUs (Intel Xeon 6975P-C)."]}}